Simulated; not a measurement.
{"formula": "Cu2CoGeSe4", "space_group": "I-42m", "property": "relaxed structure and formation energy", "method": {"name": "r²SCAN", "program": "dft", "known_error": "On compounds other than oxides and halides in our tests, it missed measured formation enthalpies by 0.06 eV per atom and volumes by 1.6% on average. Its competing phases and elements may have used any of our builds. Put on one zero, their energies agreed within 0.13 meV per atom in nine of ten, but about one magnetic run in fifty ended in another state."}, "notes": ["A learned potential took the relaxation's first steps, and DFT finished it. No distortion of lower symmetry was looked for, except any that an order of spins or orbitals brings, so the crystal may be unstable against one.", "The hull is built from a list of measured and predicted phases of these elements, in the same method. Most of those were relaxed by a learned potential and then loosely by DFT, which in a few left the potential's cell as it was.", "In our tests the cohesive energies of 22 transition metals missed by 0.4 eV per atom on average, and a compound carries its elements' errors in proportion.", "Its gap is called direct or indirect in the zone of the magnetic cell, which is twice as large as the crystal's primitive cell and folds its bands.", "r²SCAN can choose the wrong magnetic order, or give one to a crystal that really has none."], "caution": "Some of these results are doubtful; see the notes after them.", "values": {"formation_energy_eV_per_atom": -0.314, "energy_above_hull_meV_per_atom": 12, "cohesive_energy_eV_per_atom": 3.63, "band_gap_eV": 0.51, "gap_is_direct": true, "least_direct_gap_eV": 0.51, "density_g_per_cm3": 5.59, "volume_Å3_per_atom": 21.35, "magnetic_order": "antiferromagnetic", "kind_of_order_is_decided_in_this_method": true, "net_moment_μB_per_formula_unit": 0.0, "dimensions_of_bonding": 3, "is_polar": false, "nearest_neighbours_Å": {"Cu–Se": 2.39, "Co–Se": 2.42, "Ge–Se": 2.42}, "neighbours": {"Cu": "4 Se at 2.39 Å [CuSe₄ tetrahedron]", "Co": "4 Se at 2.42 Å [CoSe₄ tetrahedron]", "Ge": "4 Se at 2.42 Å [GeSe₄ tetrahedron]", "Se": "2 Cu at 2.39 Å, 1 Co at 2.42 Å and 1 Ge at 2.42 Å"}, "shortest_distances_of_other_pairs_Å": {"Cu–Co": 3.92, "Cu–Ge": 3.92, "Cu–Cu": 3.92, "Co–Ge": 3.92}, "lowest_mixture_of_other_formulas": [{"formula": "Cu3GeSe4", "space_group": "I-42m", "share_of_atoms": 0.538, "formation_energy_eV_per_atom": -0.312, "structure_is_from": "OQMD"}, {"formula": "CuCo2Se4", "space_group": "Fd-3m", "share_of_atoms": 0.303, "formation_energy_eV_per_atom": -0.361, "structure_is_by_analogy": true}, {"formula": "Co2Ge3Se3", "space_group": "R-3", "share_of_atoms": 0.154, "formation_energy_eV_per_atom": -0.319, "structure_is_from": "the Materials Project"}, {"formula": "Cu", "share_of_atoms": 0.005}], "energy_above_that_mixture_meV_per_atom": 12}, "measured": ["Measured: density 5.57 g/cm³ (tetragonal, X-ray density).", "Measured: density 5.55 g/cm³ (tetragonal)."], "structure": {"cell": {"a": 5.549, "c": 11.094}, "sites": [["Cu", "4d", 0, 0.5, 0.25], ["Co", "2a", 0, 0, 0], ["Ge", "2b", 0, 0, 0.5], ["Se", "8i", 0.2497, 0.2497, 0.1275]], "relaxed_in": "r²SCAN", "before_relaxation": {"source": "a calculated one from the Alexandria database", "space_group": "I-42m", "cell": {"a": 5.589, "c": 11.168}, "sites": [["Cu", "4d", 0, 0.5, 0.25], ["Co", "2a", 0, 0, 0], ["Ge", "2b", 0, 0, 0.5], ["Se", "8i", 0.2407, 0.2407, 0.1267]]}}, "notes_on_the_results": {"notes": ["Through its 4 Se, Cu shares corners with 4 Cu (Cu–Se–Cu 111°), 4 Co and 4 Ge. Through its 4 Se, Co shares corners with 8 Cu and 4 Ge. Through its 4 Se, Ge shares corners with 8 Cu and 4 Co.", "The formation energy is relative to fcc Cu, ferromagnetic fcc Co (lower in r²SCAN than its usual form), diamond Ge and trigonal Se.", "Another structure of this formula, one from the Materials Project in space group I-4, lies 10 meV per atom below the crystal. That structure has a formation energy of −0.324 eV per atom and 21.3 Å³ per atom, and is listed with 8 atoms in its primitive cell. On its own mesh of k-points, that structure's gap is 0.7 eV in r²SCAN (a full calculation may find another magnetic order, and a gap that differs by about 1 eV).", "Without a U, the gap in r²SCAN of a compound with moments on an open d shell can be several times too narrow."]}, "run_times": {"relaxation_and_ground_state": ["The learned potential PET-OMat, first guess at the structure, which DFT may not use (8 atoms): 10 s on 4 vCPUs (AMD EPYC).", "r²SCAN single point, 6 runs: from 11 s (8 atoms, 200 k-points, light settings) to 80 s (8 atoms, 600 k-points, spin-polarised) on 4 vCPUs (Intel Xeon), summing to 4.0 min.", "r²SCAN single point, 3 runs (16 atoms, spin-polarised): from 31 s (128 k-points, light settings) to 36 s (120 k-points) on 16 vCPUs (Intel Xeon), summing to 99 s.", "r²SCAN relaxation (8 atoms, 245 k-points, spin-polarised, 5 steps): 26 s on 16 vCPUs (Intel Xeon).", "r²SCAN single point with band energies, 2 runs (16 atoms, 120 k-points, spin-polarised): 67 s (bands at 55 k-points) and 1.9 min (bands at 142 k-points) on 16 vCPUs (Intel Xeon).", "Together these used 98 vCPU-minutes."]}}